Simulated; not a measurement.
{"formula": "Mg2Ge", "space_group": "Fm-3m", "property": "relaxed structure and ground state", "method": {"name": "OFR2", "program": "VASP 6.6.1", "in_general": "The crystal is relaxed with density functional theory in VASP, a plane-wave PAW code, using OFR2, a meta-GGA functional that takes the density's Laplacian in place of the orbitals' kinetic energy, with spin. DFT starts from a learned potential's guess (PET-MAD or PET-OMat) where that lies near the starting structure, and from the starting structure too where the guess goes far. A few collinear magnetic orders are tried wherever a moment survives, and the relaxation keeps the starting symmetry unless such an order lowers it. All this is at 0 K, for perfectly ordered crystals, without zero-point energy, spin–orbit coupling, a Hubbard U or long-range dispersion forces. VASP gives the energies, forces and stresses, and our own optimiser moves the atoms and the cell, with the stress corrected for the finite cutoff. In our tests 14 of 17 magnets with up to four atoms gave a result, for 4 to 38 core-hours each, and most larger ones hadn't after three hours on 16 CPUs. Its stress missed its energy's slope by enough to move the volumes of elemental H, Mn and Fe by 4 to 5%, and its forces on Zr were noisy by up to 0.08 eV/Å. Two elements that it doesn't take here converged in it to energies that seem too low by over 0.1 eV per atom, and a compound could do the same.", "caveats": ["In our tests this functional took one or more elements, which it isn't run on, to energies that seem too low by over 0.1 eV per atom. A compound could do the same."]}, "structure": {"cell": {"a": 6.314}, "sites": [["Mg", "8c", 0.25, 0.25, 0.25], ["Ge", "4a", 0, 0, 0]], "relaxed_in": "OFR2", "starting_structure": "a measured one from the Crystallography Open Database", "before_relaxation": {"space_group": "Fm-3m", "cell": {"a": 6.378}, "sites": [["Mg", "8c", 0.25, 0.25, 0.25], ["Ge", "4a", 0, 0, 0]]}}, "values": {"volume_Å3_per_atom": 20.97, "density_g_per_cm3": 3.2, "formation_energy_eV_per_atom": -0.317, "band_gap_eV": 0.32, "least_direct_gap_eV": 1.53, "magnetic_order": "none"}, "measured": ["Measured at an unlisted temperature: a = 6.378 Å (Wyckoff, Crystal Structures, volume 1, 1963; COD 9009014). That cell is probably in the old kX units, and so may be 0.2% too short. The relaxed volume is 3.0% smaller."], "notes_on_the_results": {"notes": ["Relaxed Mg₂Ge: space group Fm-3m, 3 atoms in the primitive cell, 20.97 Å³ per atom, 3.20 g/cm³", "Neighbours: Mg has 4 Ge at 2.73 Å and 6 Mg at 3.16 Å. Ge has 8 Mg at 2.73 Å [cube].", "Formation energy: −0.317 eV per atom, from hcp Mg (space group P6_3/mmc) and Ge (space group Fd-3m).", "Magnetism: no moments survive from a start with parallel spins.", "Band gap (OFR2): 0.32 eV, indirect, from Γ to X. The least direct gap is 1.53 eV, at Γ."]}, "run_times": {"this_calculation": ["The learned potential PET-MAD, first guess at the structure, which DFT may not use (3 atoms): 15 s on 4 vCPUs (AMD EPYC).", "VASP, OFR2 single point, 2 runs (3 atoms): 49 s (7×7×7 k-mesh) and 92 s (4×4×4 k-mesh, spin-polarised, light settings) on 4 vCPUs.", "The learned potential PET-OMat, finite-difference Hessian to precondition DFT's relaxation (3 atoms): 11 s on 4 vCPUs (AMD EPYC).", "VASP, OFR2 relaxation (3 atoms, 5×5×5 k-mesh, 3 steps): 5.8 min on 4 vCPUs (AMD EPYC).", "VASP, OFR2 single point with band energies (3 atoms, 7×7×7 k-mesh, bands at 107 k-points): 3.4 min on 4 vCPUs (AMD EPYC).", "Together these used 48 vCPU-minutes."]}}